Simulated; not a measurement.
{"formula": "CaPd2Sn2", "space_group": "P4/nmm", "property": "Bader charges", "method": {"name": "r²SCAN, with Bader's analysis of the density", "program": "our DFT code", "known_error": "In our tests on over 100 crystals, our DFT code's and VASP's mean charges of an element differed by 0.01 e in the median, and by about 0.3 e at most, in perchlorates, where our DFT code's match a calculation with all the electrons."}, "notes": ["Sites are numbered by element in the order of the structure's list, and are given only where an element's atoms differ by 0.05 e or more.", "A Bader charge is not an oxidation state: in a salt it's usually smaller, and in an alloy it also counts how the atoms share the space.", "Our own script averages the atoms' charges, and gives any maximum of the density on a bond between two like atoms of a non-metal or metalloid to those atoms.", "Electrons between the atoms, as in an electride, count as an atom's unless the density has a maximum there.", "The values leave out spin–orbit coupling."], "caution": "The crystal's structure or ground state is in some doubt; see the notes after the results.", "values": {"mean_charges_e": {"Ca": 1.46, "Pd": -0.91, "Sn": 0.18}, "charges_of_unlike_sites_e": {"Pd1": -0.77, "Pd2": -1.05}, "mean_basin_volumes_Å3": {"Ca": 15.2, "Pd": 24.1, "Sn": 24.0}}, "structure": {"origin_choice": 2, "cell": {"a": 4.519, "c": 10.914}, "sites": [["Ca", "2c", 0.25, 0.25, 0.2436], ["Pd", "2a", 0.75, 0.25, 0], ["Pd", "2c", 0.25, 0.25, 0.6348], ["Sn", "2b", 0.75, 0.25, 0.5], ["Sn", "2c", 0.25, 0.25, 0.8739]], "relaxed_in": "r²SCAN", "starting_structure": "a calculated one from the Alexandria database"}, "ground_state": {"method": "r²SCAN", "program": "our DFT code", "energy_above_hull_meV_per_atom": 11, "magnetic_order": "none"}, "notes_on_the_results": {"notes": ["The remaining notes are on the crystal's structure and ground state.", "The crystal's relaxation began in space group P2_1/m with 10 atoms in the primitive cell, and ended within 0.03 Å of the higher symmetry of space group P4/nmm.", "Learned potentials relaxed some other structures of this formula and put them higher, and DFT didn't calculate them, so one may still be lower."]}, "run_times": {"this_property": ["Our DFT code, r²SCAN single point with Bader charges (10 atoms, 384 k-points): 15 s on 16 vCPUs (AMD EPYC)."]}}